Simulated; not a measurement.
{"formula": "Na8ZrP4", "space_group": "Fd-3m", "property": "refractive index and optical absorption", "method": {"name": "r²SCAN by independent particles, moved to HSE06's gap, without excitons, local fields, phonons or spin–orbit coupling", "program": "dft", "known_error": "In our tests on 54 crystals with direct gaps over 1.2 eV, it missed the refractive index measured below the gap by 3% on average, while Abbe numbers were about a quarter too high, and absorption near the edge was often only half the measured."}, "notes": ["The onsets share the error of HSE06's gap. In our tests on 150 semiconductors to which it gave 1 to 4 eV, HSE06 missed the measured gap by 0.3 eV on average, and was up to about 1 eV too narrow in ionic ones.", "The remaining notes are on the crystal's structure and ground state.", "The gap in r²SCAN is typically 20 to 30% too narrow, by our tests."], "caution": "Some of these results are doubtful; see the notes after them.", "structure": {"origin_choice": 2, "cell": {"a": 13.604}, "sites": [["Na", "16c", 0, 0, 0], ["Na", "48f", 0.4058, 0.125, 0.125], ["Zr", "8a", 0.125, 0.125, 0.125], ["P", "32e", 0.2323, 0.2323, 0.2323]], "relaxed_in": "r²SCAN", "starting_structure": "a guess, made by putting other elements into another crystal's structure, and relaxing or resizing it with learned potentials"}, "values": {"refractive_index_at_long_wavelengths": 2.44, "electronic_permittivity": 5.97, "refractive_index_at_589_nm": 2.83, "abbe_number": null, "onset_of_direct_absorption_at_1_per_μm_eV": 2.47, "onset_above_band_gap_eV": 0.36, "onset_of_direct_absorption_at_10_per_μm_eV": 2.65, "direct_absorption_at_589_nm_per_μm": 0, "efficiency_of_an_ideal_solar_cell_0.5_μm_thick_by_direct_absorption_percent": 11.5}, "ground_state": {"method": "r²SCAN", "program": "dft", "energy_above_hull_meV_per_atom": 0, "magnetic_order": "none"}, "notes_on_the_results": {"notes": ["Every transition is moved up by 0.15 eV, which makes the least direct gap 2.12 eV, as in HSE06. That is also its band gap.", "The transition across r²SCAN's least direct gap, at Γ, is forbidden or nearly so: its Kane energy 2|p|²/m is under 0.01 eV. The first transition at that point whose mean Kane energy is 1 eV or more lies 0.61 eV higher.", "Direct absorption that is under 1 per μm, but can still matter in a thick piece, begins at the least direct gap of 2.12 eV.", "Up to 9 eV, the mean ε₂, smoothed by 0.1 eV, has peaks of 11 at 4.3 eV, 8.4 at 4.9 eV, 5.8 at 6.0 eV and 2.1 at 8.4 eV.", "The index rises by 0.6349 from 656 to 486 nm, for an Abbe number of 2.9, which doesn't count, since the crystal absorbs at or near those wavelengths.", "Sunlight (AM1.5G) offers 12.1 mA/cm² above the band gap of 2.12 eV, of which a film 500 nm thick on a mirror, with no reflection at its front, absorbs 6.9. With only the radiative loss of a perfect absorber with that gap, a film's efficiency would be 11.5%."]}, "run_times": {"this_property": ["HSE06 single point with band energies (26 atoms, 16 k-points, bands at 3 k-points): 54 s on 16 vCPUs (Intel Xeon).", "r²SCAN single point with independent-particle optics (26 atoms, 3×3×3 k-mesh, 229 bands, k·p interpolation between the k-points): 2.2 min on 4 vCPUs (Intel Xeon).", "r²SCAN single point with independent-particle optics (26 atoms, 3×3×3 k-mesh, 1 k-point for the optics, 55 empty bands): 41 s on 4 vCPUs (Intel Xeon).", "Together these used 26 vCPU-minutes."]}}